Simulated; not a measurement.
{"formula": "Mo2SbS2", "space_group": "P2_1/m", "property": "Bader charges", "method": {"name": "r²SCAN, with Bader's analysis of the density", "program": "our DFT code", "known_error": "In our tests on over 100 crystals, our DFT code's and VASP's mean charges of an element differed by 0.01 e in the median, and by about 0.3 e at most, in perchlorates, where our DFT code's match a calculation with all the electrons."}, "notes": ["Sites are numbered by element in the order of the structure's list, and are given only where an element's atoms differ by 0.05 e or more.", "A Bader charge is not an oxidation state: in a salt it's usually smaller, and in an alloy it also counts how the atoms share the space.", "Our own script averages the atoms' charges, and gives any maximum of the density on a bond between two like atoms of a non-metal or metalloid to those atoms.", "Electrons between the atoms, as in an electride, count as an atom's unless the density has a maximum there.", "The values leave out spin–orbit coupling."], "structure": {"cell": {"a": 6.556, "b": 3.203, "c": 9.499, "beta": 105.71}, "sites": [["Mo", "2e", 0.1031, 0.25, 0.1128], ["Mo", "2e", 0.3397, 0.25, 0.5208], ["Sb", "2e", 0.0016, 0.25, 0.6612], ["S", "2e", 0.4724, 0.25, 0.3114], ["S", "2e", 0.7355, 0.25, 0.0053]], "relaxed_in": "r²SCAN", "starting_structure": "a measured one from the Crystallography Open Database"}, "values": {"mean_charges_e": {"Mo": 0.93, "Sb": -0.35, "S": -0.76}, "charges_of_unlike_sites_e": {"Mo1": 0.99, "Mo2": 0.87, "S1": -0.82, "S2": -0.69}, "mean_basin_volumes_Å3": {"Mo": 14.1, "Sb": 25.9, "S": 20.9}}, "ground_state": {"method": "r²SCAN", "program": "our DFT code", "energy_above_hull_meV_per_atom": 0, "magnetic_order": "none"}, "run_times": {"this_property": ["Our DFT code, r²SCAN single point with Bader charges (10 atoms, 480 k-points): 26 s on 16 vCPUs (Intel Xeon)."]}}